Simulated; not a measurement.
{"material": "Ti on InAlAs₂(110)", "family": "semiconductors under one contact", "design": {"semiconductor": "InAlAs2", "face": "(110)", "contact": "Ti"}, "name": "Ti on InAlAs₂(110)", "semiconductor": "InAlAs2", "semiconductor_face": "(110)", "contact": "Ti", "contact_structure": "hcp", "contact_space_group": "P6_3/mmc", "spin": "none, so any magnetic order is left out", "terminating_element": null, "segregated_element": null, "method": "Periodic cells of alternating semiconductor and contact, each with two interfaces and its own orientation of the contact, which takes the strain. The learned potential PET-MAD chose each cell's endings and arrangement. Our DFT code then relaxed all but the semiconductor's middle in r²SCAN (with that build's own PAW datasets, at 480 eV). That build's own runs of the bulk crystals set its energies and levels against tables of the crystals' lattices, energies of formation and HSE06 band edges. Those tables and the comparison with measurements were made beforehand, with older builds of our DFT code. A barrier joins r²SCAN's Fermi level to the bulk's HSE06 band edges through the electrostatic potential in that middle, with spin–orbit coupling in the valence edge. It and the interface energy are means of the cell's two interfaces. The interface energy is against the bulk semiconductor and the strained contact, whose strain energy is the learned potential's, at the chemical potentials given, which are in the middle of any range that is left free, and against the pure element for any added atoms. That with no reservoir has each cell at the potentials that favour it least, of those that the two crystals allow with the difference between the two mixed elements held as given. A relaxation has settled once its forces are under 0.12 eV/Å and the next step promises under 0.03 eV, or once they are under 0.35 eV/Å and two steps have gained under 0.03 eV.", "check_against_measurements": {"summary": "The calculated electron barriers were compared with 84 published values, for cleanly laid metals and a few silicides on 16 semiconductors, and their difference between two semiconductors under one contact was 0.42 eV off (root mean square), or 0.38 eV without two partly finished cases. Diamond, SiC, GaN and ZnO were then set aside, as their barriers had been 0.6 to 1.2 eV off in separate checks of changing the contact, and on the other eleven it was 0.30 eV off, against 0.58 eV for predicting none, with barriers that were 0.16 eV too low on average, and nearly 0.4 eV on ZnS, ZnTe and CdTe. The difference between two contacts on one III–V crystal was worse than predicting none, and so was that between two nitrides or other such compounds on Si or Ge. On Ge, counting a later comparison, six of the seven contacts that were calculated under 0.35 eV measure 0.49 to 0.60. The ordered alloys, InAs, GaSb, AlSb, AlP, BP, BAs, BeTe, CdSe, the polar faces of CdS, compound contacts on any of these but Si and Ge, hole barriers, interface energies and the effect of changing the face are unchecked.", "properties": {"electron barrier": {"bar": "missed, with an error in a change of 0.42 eV, against a bar of 0.40 and 1.50 for predicting no change, once two partly finished cases are counted", "least_change_taken_as_resolved": "0.45 eV"}}, "failed": {"a barrier's change between two contacts on one III–V crystal": "an error in a change of 0.22 eV, against a bar of 0.40 and 0.17 for predicting no change", "a barrier's change between two nitrides or other such compounds on Si or Ge": "an error in a change of 0.36 eV, against a bar of 0.40 and 0.26 for predicting no change"}}, "notes": ["arsenic's chemical potential is against its layers as r²SCAN relaxed them, which lie much further apart than in grey arsenic", "every interface is clean and at 0 K; the search lets the outer 3 to 4 Å of each crystal mix, which for a reactive metal can take up most or all of the contact, as that may be only 11 Å thick", "the search is short and can miss the lowest arrangement, and the barriers have no image lowering or band bending", "the k-mesh is shifted to leave out the zone's centre, so states at a band's very edge aren't sampled; a negative barrier means that the Fermi level lies in the band, and its size is rough", "VASP supplied the band edges' small steps from the k-mesh to the true extrema, and the spin–orbit shift", "the two mixed elements' chemical potentials differ as the energies of formation of InAs and AlAs do, or as nearly as the contact allows", "InAlAs₂ is an ordered crystal, which stands for the alloy with equal parts"], "caution": "Some of these results are doubtful; see the notes after them.", "electron_barrier_eV": 0.38, "hole_barrier_eV": 0.98, "hse06_band_gap_eV": 1.36, "interface_energy_J_per_m2": -0.94, "interface_energy_with_no_reservoir_J_per_m2": -0.7, "values_are": "means over the cells", "cells_without_a_result": 0, "barrier_standard_error_eV": 0.14, "barrier_standard_error_is": "from the 0.14 eV by which such a contact's cells usually scatter", "chemical_potentials_against_the_elements_eV": {"In": -0.37, "Al": -0.85, "As": -0.37, "Ti": 0.0}, "cells": [{"contact_face": "(10-11)", "contact_strains_percent": [5.1, 0.2], "area_angstrom2": 98.1, "formula": "Al25As58In25Ti73", "electron_barrier_eV": 0.38, "hole_barrier_eV": 0.98, "interface_energy_J_per_m2": -0.94, "rough_electron_barriers_at_the_semiconductors_upper_and_lower_faces_from_the_field_in_its_middle_eV": [0.43, 0.33], "k_mesh": [4, 2, 1], "largest_force_eV_per_angstrom": 0.099, "relaxation_settled": true, "thickest_mixed_layer_angstrom": 3.7, "contact_atoms": 73, "contact_atoms_over_3.6_angstrom_from_the_semiconductors": 22, "structure_from_the_learned_potential": {"lattice_angstrom": [[4.156, 5.901, 0.0], [-12.467, 5.901, 0.0], [-1.4, 1.688, 39.051]], "species": ["Ti", "Ti", "Ti", "Ti", "Ti", "Ti", "Ti", "Ti", "Ti", "Ti", "Ti", "Ti", "As", "In", "Ti", "As", "As", "As", "Ti", "Ti", "Ti", "Ti", "Ti", "Ti", "Ti", "Ti", "Ti", "Al", "As", "As", "Al", "Ti", "Ti", "As", "Ti", "As", "Al", "Al", "As", "In", "As", "As", "As", "As", "In", "In", "In", "Al", "Al", "Al", "As", "Al", "As", "As", "As", "As", "As", "As", "As", "In", "In", "In", "In", "Al", "As", "Al", "As", "Al", "As", "Al", "As", "As", "As", "As", "As", "In", "In", "In", "In", "Al", "As", "Al", "As", "Al", "As", "Al", "As", "As", "As", "As", "As", "In", "In", "In", "In", "Al", "As", "Al", "As", "Al", "As", "Al", "As", "As", "As", "As", "In", "As", "In", "In", "In", "Al", "Al", "As", "Al", "Al", "As", "As", "As", "In", "As", "In", "In", "As", "In", "As", "Ti", "As", "Ti", "Ti", "Ti", "Ti", "Ti", "As", "Ti", "As", "Al", "Ti", "Ti", "Ti", "As", "Ti", "As", "Ti", "As", "Ti", "Ti", "Ti", "Ti", "Ti", "Ti", "Ti", "Ti", "Ti", "Ti", "Ti", "Ti", "Ti", "Ti", "Ti", "Ti", "Ti", "Ti", "Ti", "Ti", "Ti", "Ti", "Ti", "Ti", "Ti", "Ti", "Ti", "Ti", "Ti", "Ti", "Ti", "Ti", "Ti", "Ti", "Ti", "Ti"], "cartesian_positions_angstrom": [[3.197, 4.083, -16.525], [-1.879, 4.161, -16.858], [-7.911, 4.732, -16.868], [-3.493, 7.577, -16.536], [-8.711, 7.238, -17.011], [-1.61, 1.16, -16.13], [0.497, 2.807, -16.37], [-6.035, 6.805, -15.804], [-10.98, 6.321, -15.64], [-6.425, 9.748, -16.213], [-6.082, 3.547, -15.316], [-1.08, 6.569, -15.48], [-3.531, 2.627, -15.227], [1.098, 4.976, -14.889], [-3.781, 5.176, -15.339], [-4.494, 9.225, -14.583], [-7.971, 8.385, -14.786], [-0.1, 1.615, -14.018], [-8.618, 10.766, -13.871], [-8.189, 5.875, -14.3], [-1.554, 3.837, -14.083], [-10.189, 8.376, -13.619], [-3.128, 7.223, -13.759], [-10.312, 5.134, -12.922], [1.755, 7.183, -13.063], [-4.801, 2.87, -12.98], [-6.17, 7.986, -12.895], [-0.704, 5.971, -12.703], [1.766, 4.755, -12.242], [-5.695, 5.409, -13.412], [-8.068, 9.348, -11.619], [-3.682, 9.556, -12.12], [-3.933, 5.699, -11.577], [-2.709, 3.437, -11.748], [-0.137, 3.166, -11.545], [-10.534, 7.32, -11.273], [3.863, 6.146, -11.278], [-8.144, 6.487, -11.576], [-2.182, 7.502, -11.31], [-5.801, 8.249, -10.078], [-8.325, 4.72, -9.608], [-8.291, 10.4, -9.344], [-0.065, 4.585, -9.354], [-4.078, 4.782, -9.164], [-10.439, 8.919, -9.081], [-6.161, 3.245, -9.171], [-2.136, 3.01, -9.073], [-8.277, 11.73, -7.271], [-0.068, 5.874, -7.266], [-8.232, 5.9, -7.332], [-6.248, 7.411, -7.467], [-4.223, 6.049, -7.132], [-10.367, 7.156, -7.211], [-2.09, 7.312, -7.296], [-2.091, 1.219, -7.235], [-8.311, 4.554, -5.194], [-4.156, 4.554, -5.194], [-8.311, 10.455, -5.194], [-0.0, 4.554, -5.194], [-6.233, 8.852, -5.194], [-6.233, 2.951, -5.194], [2.078, 2.951, -5.194], [-2.078, 2.951, -5.194], [-8.311, 5.901, -3.117], [-6.233, 7.249, -3.117], [-4.156, 5.901, -3.117], [-2.078, 7.249, -3.117], [4.156, 5.901, -3.117], [-10.389, 7.249, -3.117], [-0.0, 5.901, -3.117], [-2.078, 1.348, -3.117], [-8.311, 4.554, -1.039], [-4.156, 4.554, -1.039], [-8.311, 10.455, -1.039], [-0.0, 4.554, -1.039], [-6.233, 8.852, -1.039], [-6.233, 2.951, -1.039], [2.078, 2.951, -1.039], [-2.078, 2.951, -1.039], [-8.311, 5.901, 1.039], [-6.233, 7.249, 1.039], [-4.156, 5.901, 1.039], [-2.078, 7.249, 1.039], [4.156, 5.901, 1.039], [-10.389, 7.249, 1.039], [-0.0, 5.901, 1.039], [-2.078, 1.348, 1.039], [-8.311, 4.554, 3.117], [-4.156, 4.554, 3.117], [-8.311, 10.455, 3.117], [-0.0, 4.554, 3.117], [-6.233, 8.852, 3.117], [-6.233, 2.951, 3.117], [2.078, 2.951, 3.117], [-2.078, 2.951, 3.117], [-8.311, 5.901, 5.194], [-6.233, 7.249, 5.194], [-4.156, 5.901, 5.194], [-2.078, 7.249, 5.194], [4.156, 5.901, 5.194], [-10.389, 7.249, 5.194], [-0.0, 5.901, 5.194], [-2.078, 1.348, 5.194], [-8.29, 10.456, 7.19], [-8.323, 4.555, 7.247], [-0.045, 4.552, 7.28], [-10.404, 8.942, 7.166], [-4.133, 4.513, 7.379], [-6.23, 8.83, 7.29], [-2.095, 8.842, 7.297], [-2.071, 2.879, 7.349], [-8.131, 11.798, 9.207], [-8.291, 5.99, 9.282], [-10.361, 7.398, 9.229], [0.024, 5.837, 9.368], [-4.233, 5.878, 9.478], [2.153, 7.137, 9.53], [-2.067, 7.188, 9.51], [-6.214, 7.316, 9.445], [-4.318, 9.579, 10.851], [-7.72, 10.212, 10.995], [-10.106, 8.848, 11.409], [-2.73, 2.727, 11.633], [0.109, 4.862, 11.688], [-1.527, 8.632, 11.713], [-4.897, 5.82, 12.088], [-2.354, 5.746, 12.03], [-8.584, 6.502, 12.011], [2.907, 5.848, 12.178], [-6.499, 7.996, 12.003], [-6.405, 11.052, 13.003], [-6.96, 5.072, 13.349], [0.054, 6.733, 13.537], [0.515, 1.47, 13.523], [-4.081, 3.911, 13.969], [-4.864, 9.19, 13.751], [1.386, 4.293, 14.006], [-1.247, 3.611, 13.877], [-9.397, 7.683, 14.167], [-4.79, 6.752, 14.545], [-8.531, 10.159, 14.175], [-2.46, 8.466, 14.312], [-2.208, 5.945, 14.65], [2.559, 6.564, 14.806], [-7.303, 6.532, 15.392], [-6.779, 8.942, 15.601], [-11.211, 5.8, 15.759], [-0.071, 5.13, 16.107], [0.615, 2.564, 15.93], [-0.628, 7.806, 16.1], [-5.727, 4.525, 16.062], [-8.538, 4.39, 16.156], [-9.646, 10.28, 16.501], [-3.06, 4.706, 16.773], [-3.324, 7.532, 16.855], [-2.191, 2.246, 16.452], [-9.213, 7.564, 16.911], [-7.644, 9.761, 18.097], [-0.15, 0.772, 17.938], [-1.102, 3.545, 18.354], [-1.578, 6.396, 18.691], [-6.618, 3.717, 18.454], [-6.93, 6.482, 17.985], [-10.861, 9.017, 18.553], [1.227, 6.071, 18.513], [-3.977, 2.73, 18.722], [-4.461, 5.742, 18.996], [-5.187, 8.649, 18.672], [-9.742, 5.565, 18.453], [-9.295, 10.835, 20.188], [-1.424, 1.892, 20.764], [-2.602, 4.303, 20.458], [-3.295, 7.95, 20.498], [-7.977, 4.861, 20.463], [-8.614, 7.822, 19.867], [0.412, 4.276, 20.538], [-0.317, 6.998, 21.115], [-5.43, 3.984, 21.241], [-6.148, 6.979, 21.026], [-6.742, 9.9, 20.69], [-11.305, 6.883, 20.436]]}, "structure_relaxed_in_r2scan": {"lattice_angstrom": [[4.156, 5.901, 0.0], [-12.467, 5.901, 0.0], [-1.28, 1.591, 39.029]], "species": ["Ti", "Ti", "Ti", "Ti", "Ti", "Ti", "Ti", "Ti", "Ti", "Ti", "Ti", "Ti", "As", "In", "Ti", "As", "As", "As", "Ti", "Ti", "Ti", "Ti", "Ti", "Ti", "Ti", "Ti", "Ti", "Al", "As", "As", "Al", "Ti", "Ti", "As", "Ti", "As", "Al", "Al", "As", "In", "As", "As", "As", "As", "In", "In", "In", "Al", "Al", "Al", "As", "Al", "As", "As", "As", "As", "As", "As", "As", "In", "In", "In", "In", "Al", "As", "Al", "As", "Al", "As", "Al", "As", "As", "As", "As", "As", "In", "In", "In", "In", "Al", "As", "Al", "As", "Al", "As", "Al", "As", "As", "As", "As", "As", "In", "In", "In", "In", "Al", "As", "Al", "As", "Al", "As", "Al", "As", "As", "As", "As", "In", "As", "In", "In", "In", "Al", "Al", "As", "Al", "Al", "As", "As", "As", "In", "As", "In", "In", "As", "In", "As", "Ti", "As", "Ti", "Ti", "Ti", "Ti", "Ti", "As", "Ti", "As", "Al", "Ti", "Ti", "Ti", "As", "Ti", "As", "Ti", "As", "Ti", "Ti", "Ti", "Ti", "Ti", "Ti", "Ti", "Ti", "Ti", "Ti", "Ti", "Ti", "Ti", "Ti", "Ti", "Ti", "Ti", "Ti", "Ti", "Ti", "Ti", "Ti", "Ti", "Ti", "Ti", "Ti", "Ti", "Ti", "Ti", "Ti", "Ti", "Ti", "Ti", "Ti", "Ti", "Ti"], "cartesian_positions_angstrom": [[3.209, 4.191, -16.498], [-2.057, 4.257, -16.816], [-8.103, 4.766, -16.82], [-3.622, 7.599, -16.432], [-8.787, 7.323, -16.908], [-1.692, 1.221, -16.159], [0.448, 2.818, -16.329], [-6.155, 6.722, -15.815], [-11.074, 6.264, -15.696], [-6.447, 9.714, -16.054], [-6.074, 3.654, -15.382], [-1.116, 6.643, -15.501], [-3.57, 2.715, -15.205], [1.068, 5.07, -14.927], [-3.824, 5.299, -14.958], [-4.46, 9.32, -14.514], [-8.038, 8.412, -14.61], [-0.178, 1.594, -14.058], [-8.678, 10.831, -13.861], [-8.238, 5.932, -14.228], [-1.46, 3.826, -14.193], [-10.388, 8.49, -13.746], [-3.012, 7.373, -13.699], [-10.322, 5.057, -12.829], [1.762, 7.224, -12.978], [-4.806, 2.912, -12.936], [-5.984, 7.834, -12.921], [-0.698, 5.999, -12.758], [1.696, 4.795, -12.228], [-5.923, 5.239, -13.179], [-8.183, 9.157, -11.79], [-3.697, 9.47, -12.067], [-3.985, 5.84, -11.622], [-2.646, 3.607, -11.838], [-0.149, 3.148, -11.514], [-10.436, 7.381, -11.386], [3.899, 6.107, -11.281], [-8.057, 6.382, -11.496], [-2.098, 7.473, -11.233], [-5.82, 8.296, -10.088], [-8.284, 4.72, -9.556], [-8.149, 10.366, -9.392], [-0.033, 4.526, -9.327], [-4.063, 4.763, -9.205], [-10.351, 8.928, -9.116], [-6.14, 3.243, -9.13], [-2.148, 2.953, -9.156], [-8.271, 11.72, -7.305], [-0.045, 5.863, -7.266], [-8.198, 5.911, -7.319], [-6.219, 7.419, -7.448], [-4.206, 6.029, -7.163], [-10.348, 7.161, -7.224], [-2.072, 7.29, -7.269], [-2.079, 1.224, -7.239], [-8.311, 4.554, -5.194], [-4.156, 4.554, -5.194], [-8.311, 10.455, -5.194], [0.0, 4.554, -5.194], [-6.233, 8.852, -5.194], [-6.233, 2.951, -5.194], [2.078, 2.951, -5.194], [-2.078, 2.951, -5.194], [-8.311, 5.901, -3.117], [-6.233, 7.249, -3.117], [-4.156, 5.901, -3.117], [-2.078, 7.249, -3.117], [4.156, 5.901, -3.117], [-10.389, 7.249, -3.117], [0.0, 5.901, -3.117], [-2.078, 1.348, -3.117], [-8.311, 4.554, -1.039], [-4.156, 4.554, -1.039], [-8.311, 10.455, -1.039], [0.0, 4.554, -1.039], [-6.233, 8.852, -1.039], [-6.233, 2.951, -1.039], [2.078, 2.951, -1.039], [-2.078, 2.951, -1.039], [-8.311, 5.901, 1.039], [-6.233, 7.249, 1.039], [-4.156, 5.901, 1.039], [-2.078, 7.249, 1.039], [4.156, 5.901, 1.039], [-10.389, 7.249, 1.039], [0.0, 5.901, 1.039], [-2.078, 1.348, 1.039], [-8.311, 4.554, 3.117], [-4.156, 4.554, 3.117], [-8.311, 10.455, 3.117], [0.0, 4.554, 3.117], [-6.233, 8.852, 3.117], [-6.233, 2.951, 3.117], [2.078, 2.951, 3.117], [-2.078, 2.951, 3.117], [-8.311, 5.901, 5.194], [-6.233, 7.249, 5.194], [-4.156, 5.901, 5.194], [-2.078, 7.249, 5.194], [4.156, 5.901, 5.194], [-10.389, 7.249, 5.194], [0.0, 5.901, 5.194], [-2.078, 1.348, 5.194], [-8.246, 10.429, 7.177], [-8.312, 4.547, 7.207], [-0.029, 4.562, 7.3], [-10.388, 8.946, 7.177], [-4.104, 4.51, 7.314], [-6.189, 8.774, 7.346], [-2.072, 8.86, 7.296], [-2.053, 2.861, 7.368], [-8.089, 11.798, 9.182], [-8.243, 5.977, 9.25], [-10.315, 7.398, 9.234], [0.049, 5.824, 9.438], [-4.076, 5.694, 9.531], [2.195, 7.126, 9.583], [-2.004, 7.22, 9.476], [-6.097, 7.208, 9.475], [-4.316, 9.672, 10.867], [-7.62, 10.216, 10.971], [-10.071, 8.952, 11.374], [-2.774, 3.008, 11.475], [-0.191, 4.774, 11.713], [-1.576, 8.684, 11.676], [-5.045, 5.866, 12.25], [-2.603, 5.876, 12.018], [-8.61, 6.618, 12.096], [3.072, 5.923, 12.179], [-6.478, 8.014, 11.997], [-6.416, 11.088, 13.05], [-7.079, 5.108, 13.449], [-0.002, 6.782, 13.482], [0.527, 1.527, 13.553], [-4.146, 3.956, 13.965], [-4.927, 9.216, 13.856], [1.319, 4.37, 13.892], [-1.362, 3.594, 13.99], [-9.453, 7.802, 14.237], [-4.858, 6.804, 14.677], [-8.553, 10.273, 14.18], [-2.514, 8.484, 14.26], [-2.265, 5.991, 14.64], [2.486, 6.638, 14.714], [-7.355, 6.571, 15.495], [-6.885, 9.009, 15.635], [-11.295, 5.897, 15.869], [-0.085, 5.255, 16.044], [0.623, 2.663, 15.894], [-0.588, 7.924, 16.022], [-5.796, 4.54, 16.094], [-8.597, 4.43, 16.313], [-9.698, 10.299, 16.45], [-3.091, 4.715, 16.745], [-3.32, 7.612, 16.807], [-2.106, 2.22, 16.579], [-9.265, 7.59, 16.965], [-7.699, 9.731, 18.14], [-0.204, 0.718, 18.079], [-1.062, 3.778, 18.393], [-1.671, 6.49, 18.65], [-6.605, 3.714, 18.495], [-6.95, 6.513, 18.068], [-10.918, 8.947, 18.54], [1.14, 5.955, 18.492], [-3.94, 2.741, 18.706], [-4.452, 5.796, 19.041], [-5.151, 8.684, 18.787], [-9.836, 5.602, 18.572], [-9.286, 10.809, 20.188], [-1.622, 1.863, 20.489], [-2.558, 4.4, 20.463], [-3.254, 7.954, 20.555], [-7.932, 4.826, 20.554], [-8.671, 7.846, 19.926], [0.504, 4.203, 20.606], [-0.315, 6.909, 21.073], [-5.341, 3.885, 21.22], [-6.115, 6.933, 21.072], [-6.743, 9.888, 20.762], [-11.415, 6.927, 20.577]]}}], "notes_on_the_results": {"notes": ["in cell 1 the two interfaces together are rich in the semiconductor's anions, as the search could choose among a face's endings and add atoms; a real contact with fewer to draw on could have another barrier", "in its cell the two crystals have mixed, so the interface isn't abrupt: the barrier there is that of the mixed layer found, and not of the contact's own crystal and face, and the interface energy includes the heat of that reaction, as far as this thin cell and short search let it go", "the search could add or remove atoms at the chemical potentials given, as if from a reservoir, and the interface energy includes what that gained; had the two crystals been their only source, with pure elements left over or the alloy's proportions shifted, the same cells would give −0.70 J/m², or less if those elements reacted in turn"]}, "run_times": ["structure search with the learned potential PET-MAD, 2 runs (135 to 181 atoms): 530 to 815 s each on 16 vCPUs (AMD EPYC, Intel Xeon).", "r²SCAN relaxation of a contact's cell in our DFT code (181 atoms): 332 s on 32 vCPUs (AMD EPYC).", "r²SCAN single point of a contact's cell in our DFT code (181 atoms): 226 s on 32 vCPUs (Intel Xeon).", "r²SCAN single point of the bulk semiconductor in our DFT code (4 atoms): 5 s on 16 vCPUs (AMD EPYC).", "r²SCAN single points of the bulk references in our DFT code, 3 runs (1 to 4 atoms): 6 to 9 s each on 8 vCPUs (AMD EPYC, Intel Xeon).", "r²SCAN single points of the bulk references in our DFT code, 2 runs (1 to 2 atoms): 5 to 6 s each on 16 vCPUs (AMD EPYC)."]}